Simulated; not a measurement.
{"formula": "RuAl", "space_group": "Pm-3m", "property": "dilute substitutional solute", "of": {"solute": "Rh"}, "method": {"name": "r²SCAN supercell, relaxed in a fixed cell and corrected for its strain", "program": "dft", "known_error": "In pure non-magnetic metals, plain r²SCAN missed 22 measured heats of solution by 0.13 eV on average and up to 0.5, 32 changes of volume by 0.6 Å³ and up to 3.8, with transition metals' the worst, and 18 bindings with a vacancy by 0.07 eV and up to 0.2, and all three heats at saturation were 0.3 to 0.7 eV too high; no compound was checked."}, "notes": ["One atom of Rh took the place of one of Ru or Al in a supercell of 64 atoms that repeats every 10.3 Å, and the atoms were relaxed in the fixed cell. Each of two unlike sites was calculated.", "No site between the atoms was calculated. Each relaxation kept its starting symmetry, so a lower form with less would have been missed. Zero-point motion and the entropy of vibrations are left out.", "In a compound the vacancy that binds most strongly may be a rare one, and the commonest may bind much less, or be repelled."], "structure": {"cell": {"a": 2.982}, "sites": [["Ru", "1a", 0, 0, 0], ["Al", "1b", 0.5, 0.5, 0.5]], "relaxed_in": "r²SCAN", "starting_structure": "a measured one from the Crystallography Open Database"}, "values": {"replaces": "Ru", "heat_of_solution_from_its_element_eV": -1.52, "chemical_potential_of_the_replaced_atom_for_that_heat_from_its_element_eV": -0.44, "heat_of_solution_at_saturation_eV": 0.05, "change_of_volume_Å3_per_solute_atom": -0.2, "strongest_binding_with_a_neighbouring_vacancy_eV": 0.03, "that_vacancy_is_of": "Ru"}, "ground_state": {"method": "r²SCAN", "program": "dft", "energy_above_hull_meV_per_atom": 0, "magnetic_order": "none"}, "notes_on_the_results": {"notes": ["Its heat of solution on Ru is −1.52 eV, counted from fcc Rh (space group Fm-3m), so dissolving it gives off heat. That is for the growth of the host that favours the solute most, with a chemical potential, counted from the element at 0 K, of −0.44 eV for Ru, in equilibrium with solid Ru₂Al₃ from the Materials Project. It would be 1.01 eV on Al, in the growth that favours each. At saturation the heat on Ru is 0.05 eV, with chemical potentials, counted from the elements at 0 K, of −1.13 eV for Rh and 0.00 eV for Ru, in equilibrium with solid RuRhAl₂ from the Materials Project. The higher that is, the less dissolves.", "Relaxing moves the nearest atoms: 8 Al by 0.01 Å outwards on average; 6 Ru by under 0.01 Å on average. By the cell's stress and the host's bulk modulus, each atom of Rh would hardly change the crystal's volume, by −0.2 Å³. The Rh has next to no moment.", "Its binding energy with a vacancy of Ru at 2.98 Å is 0.03 eV, which is too little to tell from none. There the Rh hardly moves towards the empty site or away. With other neighbours it is −0.02 eV for Al at 2.58 Å. Each is counted from the solute and the vacancy in cells of their own, with every cell corrected for its strain."]}, "run_times": {"this_property": ["Choice of a supercell: 3 s on 16 vCPUs (AMD EPYC).", "r²SCAN single point, 3 runs (2 atoms, 6,912 k-points): 5 to 6 s each on 4 vCPUs (AMD EPYC), summing to 16 s.", "r²SCAN single point, 12 runs: from 21 s (63 atoms, 3×3×3 k-mesh, spin-polarised) to 4.9 min (63 atoms, 6×6×6 k-mesh, spin-polarised) on 16 vCPUs, summing to 14 min.", "r²SCAN relaxation in a fixed cell, 15 runs (3×3×3 k-mesh): from 11 s (64 atoms, 2 steps) to 80 s (63 atoms, spin-polarised, 5 steps) on 16 vCPUs, summing to 6.8 min.", "Together these used 5.7 vCPU-hours.", "Its runs, timed or not, include those on the perfect crystal, but not any shared ones behind its elements' energies and its competing phases."]}}